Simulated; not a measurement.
{"formula": "YZnInTe3", "space_group": "Cmcm", "property": "refractive index and optical absorption", "method": {"name": "r²SCAN+rVV10 by independent particles, moved to HSE06's gap, without excitons, local fields, phonons or spin–orbit coupling", "program": "dft", "known_error": "In our tests on 54 crystals with direct gaps over 1.2 eV, it missed the refractive index measured below the gap by 3% on average, while Abbe numbers were about a quarter too high, and absorption near the edge was often only half the measured."}, "notes": ["If p, d or f levels of Te form a band edge, spin–orbit coupling mixes them, which can brighten a weak or forbidden transition, though not one that parity forbids, and can shrink the spread between polarisations.", "The onsets share the error of HSE06's gap. In our tests on 150 semiconductors to which it gave 1 to 4 eV, HSE06 missed the measured gap by 0.3 eV on average, and was up to about 1 eV too narrow in ionic ones.", "Coordinates of k are in the reciprocal axes of the conventional cell.", "The remaining notes are on the crystal's structure and ground state.", "Without spin–orbit coupling, a narrow gap in r²SCAN+rVV10 of a compound of Sb, Te, Hg or Tl can be too wide as well as too narrow."], "caution": "Some of these results are doubtful; see the notes after them.", "structure": {"cell": {"a": 4.311, "b": 14.998, "c": 11.442}, "sites": [["Y", "4a", 0, 0, 0], ["Zn", "4c", 0, 0.4653, 0.25], ["In", "4c", 0, 0.7565, 0.25], ["Te", "4c", 0, 0.0761, 0.25], ["Te", "8f", 0, 0.3619, 0.0628]], "relaxed_in": "r²SCAN+rVV10", "starting_structure": "a calculated one from the Open Quantum Materials Database"}, "values": {"refractive_index_at_long_wavelengths": 3.16, "electronic_permittivity": 10.0, "refractive_index_at_589_nm": 3.79, "refractive_index_at_589_nm_by_polarisation": {"along a": 3.96, "along b": 3.78, "along c": 3.64}, "birefringence_at_long_wavelengths": 0.119, "birefringence_at_589_nm": 0.319, "abbe_number": null, "onset_of_direct_absorption_at_1_per_μm_eV": 1.88, "onset_above_band_gap_eV": 0.45, "onset_of_direct_absorption_at_10_per_μm_eV": 2.53, "direct_absorption_at_589_nm_per_μm": 3.8, "efficiency_of_an_ideal_solar_cell_0.5_μm_thick_by_direct_absorption_percent": 20.8}, "ground_state": {"method": "r²SCAN+rVV10", "program": "dft", "energy_above_hull_meV_per_atom": 37, "magnetic_order": "none"}, "notes_on_the_results": {"notes": ["Every transition is moved up by 0.29 eV, which makes the least direct gap 1.58 eV, as in HSE06. The band gap in HSE06 is 1.43 eV, and without phonons nothing is absorbed between the two.", "The transition across r²SCAN+rVV10's least direct gap, at a point near k = (0, 0.61, 0), is weak: its Kane energy 2|p|²/m is 0.15 eV, as a mean over polarisations (0.00 along a, 0.46 along b and 0.00 along c). The first transition at that point whose mean Kane energy is 1 eV or more lies 1.15 eV higher.", "Direct absorption that is under 1 per μm, but can still matter in a thick piece, begins at the least direct gap of 1.58 eV.", "Some polarisation reaches 1 per μm at 1.65 eV, and at 2.08 eV all of them do, a spread of 0.43 eV. By axis, it is first reached at 2.08 eV along a, 1.65 eV along b and 1.95 eV along c.", "Up to 9 eV, the mean ε₂, smoothed by 0.1 eV, has a peak of 21 at 3.7 eV.", "Light of 589 nm lies above the direct gap, so the index there is the real part of a complex one, which we haven't tested and which can change fast with the wavelength. The mean index rises by 0.6751 from 656 to 486 nm, for an Abbe number of 4.1, which doesn't count, since the crystal absorbs at or near those wavelengths.", "Sunlight (AM1.5G) offers 31.5 mA/cm² above the band gap of 1.43 eV, of which a film 500 nm thick on a mirror, with no reflection at its front, absorbs 20.1 by direct transitions. With only the radiative loss of a perfect absorber with that gap, a film's efficiency would be 20.8%.", "Spin–orbit coupling, which is left out, narrows the least direct gap by 0.10 eV, and may move the onsets by as much."]}, "run_times": {"this_property": ["HSE06 single point with band energies (12 atoms, 60 k-points, bands at 5 k-points): 41 s on 16 vCPUs (AMD EPYC).", "r²SCAN+rVV10 single point with independent-particle optics (12 atoms, 81 k-points, 159 bands, k·p interpolation between the k-points): 2.1 min on 4 vCPUs (AMD EPYC).", "r²SCAN+rVV10 single point with independent-particle optics (12 atoms, 81 k-points, 1 k-point for the optics, 30 empty bands): 37 s on 4 vCPUs (AMD EPYC).", "Together these used 22 vCPU-minutes."]}}